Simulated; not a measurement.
{"formula": "Cu2HgSiSe3S", "space_group": "Cm", "property": "point defect", "of": {"defect": "Se vacancy", "site": ["Se", "2a", 0.6435, 0, 0.2122]}, "method": {"name": "r²SCAN supercell at one k-point, searched from several starting structures in PBEsol, corrected for its size, and set against HSE06's band edges", "program": "VASP 6.6.1, with our DFT code for the band edges and the permittivity, and pydefect 0.10.1 for the correction", "known_error": "Seven anion vacancies' levels were 0.6 eV from measured ones on average; formation energies were 0.5 eV off for Schottky and Frenkel pairs, nearly all in halides, and a like calculation of neutral oxygen vacancies was 0.8 eV off."}, "notes": ["The remaining notes are on the crystal's structure and ground state.", "r²SCAN puts Cu's and Ag's filled d levels too high, so such a compound's gap is typically 0.6 to 1.1 eV too narrow, and can close."], "caution": "Some of these results are doubtful; see the notes after them.", "structure": {"cell": {"a": 8.026, "b": 8.051, "c": 6.669, "beta": 126.51}, "sites": [["Cu", "4b", 0, 0.2351, 0], ["Hg", "2a", 0.501, 0, 0.4883], ["Si", "2a", 1.0006, 0, 0.4774], ["Se", "2a", 0.6435, 0, 0.2122], ["Se", "4b", 0.1289, 0.2204, 0.7511], ["S", "2a", 0.0912, 0, 0.2314]], "relaxed_in": "r²SCAN", "starting_structure": "a calculated one from the Open Quantum Materials Database"}, "values": {"host_band_gap_eV": 1.08, "stable_charges": [2, 0, -1], "transition_levels": [{"charges": "+2/0", "above_valence_band_eV": 0.09, "below_conduction_band_eV": 0.99}, {"charges": "0/-1", "above_valence_band_eV": 0.94, "below_conduction_band_eV": 0.13}], "formation_energy_with_fermi_level_at_valence_band_top_eV": {"+2": 1.2, "+1": 2.14, "0": 1.38, "-1": 2.32, "-2": 3.71}, "formation_energy_with_fermi_level_in_mid_gap_eV": 1.38, "growth_for_these_energies": {"favours_the_defect": "most", "chemical_potentials_from_elements_at_0_K_eV": {"Se": -0.52}, "in_equilibrium_with": ["the phases into which the crystal would decompose, in its place", "elemental Hg", "solid HgSe from the Materials Project"]}, "unpaired_electrons": {"+2": 0, "0": 0, "-1": 1}}, "ground_state": {"method": "r²SCAN", "program": "our DFT code", "energy_above_hull_meV_per_atom": 11, "magnetic_order": "none"}, "notes_on_the_results": {"notes": ["Charges from +2 to −2 were calculated, in a supercell of 48 atoms whose images lie 10.5 Å apart. There, at one mean-value k-point, away from Γ, VASP relaxed 15 defect structures with PBEsol, and then, with r²SCAN, the best at each charge that the defect held. A relaxation stops, often at its first step in the second functional, once it is predicted to gain under 4 meV more in the first or 8 meV in the second, and that gain is counted. One that runs out of steps may have up to 50 meV left. The size correction (after Kumagai and Oba) uses a static permittivity of 11.7 to 16.2 by axis, from our DFT code's perturbation theory with r²SCAN. That functional gives this crystal a direct gap of only 0.37 eV, so the permittivity is a rough one, from a coarse k-mesh that avoids the points of high symmetry. Of two sites it is on the one that is lowest at a charge of +2, by 0.09 eV in PBEsol. Its other charges were started only there, and on another site its levels may differ.", "Aligned by the mean electrostatic potential, HSE06's valence-band top lies 0.57 eV below r²SCAN's, and its conduction-band bottom 0.13 eV above r²SCAN's, whose gap is 0.37 eV with the supercell's settings. These values leave out spin–orbit coupling, which narrows the ground state's gap by 0.02 eV. Unless it is said below, a deep level stays put while those edges move, so its depth changes by that edge's shift.", "The level (+2/0) takes more than one electron at once (negative U), and there the charge +1 lies 0.85 eV higher.", "At a charge of +2, its nearest Si (at first 2.30 Å away) moves about 0.6 Å outwards, its 2 nearest Cu (at first 2.44 Å away) move about 0.65 Å outwards, and its nearest Hg (at first 2.68 Å away) moves about 0.5 Å outwards. At a charge of 0, one Hg atom nearby moves 2.0 Å towards the site, and then has 1 Si at 2.56 Å, 1 Cu at 2.85 Å and 1 Se at 2.93 Å. At a charge of −1, with one unpaired electron and 45% of the atoms' spin on one Si and one Hg, one Hg atom nearby moves 2.5 Å, into the empty site, and then has 1 Si at 2.66 Å and 2 Cu at 2.75 Å.", "At a charge of −2 it or the atoms near it can rearrange, but the best such structure that was found misses being stable by 0.32 eV where it comes nearest: one Hg atom nearby moves 2.1 Å, into the empty site, and then has 2 Cu at 2.71 to 2.78 Å and 1 Si at 2.85 Å.", "These energies put the crystal 11 meV per atom above its competing phases of other formulas, which is within the functional's error, so it is taken as level with them, which narrows the chemical potentials' range or fixes them.", "That near the valence-band top, and at so high a charge, (+2/0) may not lie in the gap at all, given the error of the correction for the cell's size. Not every starting structure settled in the search for a distortion that traps an electron at a charge of +2, so a lower state at a charge of +1 may have been missed.", "The level (+2/0) lies inside r²SCAN's own valence band, and would leave the gap if it moved with that edge to HSE06's. At a charge of −1 it has in effect become Hg on Se's site beside a vacancy of Hg. No barrier to that change was calculated, so a plain vacancy may persist, with other levels. Only the nearest neighbours are listed, so longer bonds may be left out."]}, "run_times": {"this_property": ["Our DFT code, r²SCAN single point (8 atoms, 60 k-points): 10 s on 4 vCPUs (AMD EPYC).", "Our DFT code, HSE06 single point with band energies (8 atoms, 100 k-points, bands at 3 k-points): 93 s on 16 vCPUs (AMD EPYC).", "Our DFT code, r²SCAN single point with band energies (8 atoms, 5×5×5 k-mesh, bands at 4 k-points): 16 s on 4 vCPUs (AMD EPYC).", "Our DFT code, r²SCAN DFPT permittivity and Born charges with their ground state (8 atoms, 60 k-points): 2.7 min on 16 vCPUs (AMD EPYC).", "Our DFT code, r²SCAN DFPT Γ-point phonons with their ground state (8 atoms, 60 k-points): 16 min on 16 vCPUs (AMD EPYC).", "pydefect, finite-size charge corrections, 16 runs: 2 to 3 s each on 4 vCPUs, summing to 34 s.", "Its runs, timed or not, include those on the perfect crystal, and any on an element, but not those behind its hull of competing phases."]}}